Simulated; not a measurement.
{"material": "amorphous SiO₂/largely crystalline HfO₂ with an oxide layer of 75% Ce and 25% Lu", "family": "dipole layers between amorphous silica and largely crystalline hafnia", "design": {"dopant": "Lu", "codopant": "Ce", "share": 75}, "added_cations_1e14_per_cm2": {"Ce": 5.44, "Lu": 1.81}, "method": "Learned potentials made this structure. NEP89 quenched the two films, and PET-MAD relaxed them, and then, with every mass set to 25 u, melted the middle of the stack at 5000 K, held it at 3200 K for 4.5 ps, cooled it to 1400 K in 9 ps and then to 100 K, and relaxed it. r²SCAN at 500 eV (PAW, Γ point, dipole correction) then relaxed it for up to 12 steps, towards 0.12 eV/Å. Atoms tagged 0 stayed where the potentials put them, and those tagged 2 moved as one body. The undoped stacks' and crystalline oxides' values were calculated beforehand in the DFT code, with the same PAW files. A threshold shift is the vacuum step of a blank, which is the same stack with a layer of HfO₂, less this stack's.", "check_against_measurements": "This method missed its check: for six elements, differences between mean shifts were 0.32 V off, where 0.25 was allowed and predicting no change gives 0.44. That supports a large change's direction, and not its size. The other quantities are unchecked. No measured shift was compared for Ce. No measured shift was compared for Lu.", "limits": "There is no silicon channel, gate metal or fixed charge, and the layer was put at the interface by hand. The potentials have no explicit long-range electrostatics. PET-MAD's energies favour large dipoles more than r²SCAN's do, so it probably exaggerates differences between layers. The slab's free faces can set its gap. The melt's height is fixed by an assumed volume for each oxide, which the added thickness mostly repeats.", "note": "This is one small glass. Its step scatters from glass to glass by 0.6 to 1.2 V, depending on the layer, so only the mean of many is a prediction. A state's shares are as the DFT code divides it among the atoms, and another division would give other shares.", "zero_of_the_shifts": "The blank only adds HfO₂ to HfO₂, which should shift nothing, yet its vacuum step lies 0.26 ± 0.05 V from that of the stack with no layer, for an unknown cause. So the zero of these shifts is unsure by about that much, and those from the blank were mostly more negative than the measured ones.", "threshold_shift_of_all_cells_V": {"mean": -0.427, "standard_error": 0.062, "cells": 127, "mean_from_the_stack_with_no_layer": -0.159}, "r2SCAN": {"vacuum_step_hafnia_less_silica_eV": 0.51, "slab_gap_eV": 0.685, "highest_filled_state_shares": {"O": 0.94, "Si": 0.0, "Hf": 0.05, "Ce": 0.01, "Lu": 0.0}, "lowest_empty_state_shares": {"O": 0.03, "Si": 0.0, "Hf": 0.0, "Ce": 0.97, "Lu": 0.0}, "threshold_shift_V": -0.964, "largest_force_left_eV_per_angstrom": 0.103, "dopants": {"Ce": {"effective_coordination_number": 4.92, "oxygen_bond_angstrom": 2.227, "share_of_its_oxygens_on_Si": 0.46, "share_of_its_oxygens_on_Hf": 0.46}, "Lu": {"effective_coordination_number": 6.31, "oxygen_bond_angstrom": 2.24, "share_of_its_oxygens_on_Si": 0.33, "share_of_its_oxygens_on_Hf": 0.67}}, "Si_O_Si_bridges": 40, "oxygens_on_one_Si": 16, "O_O_bonds": 0}, "structure_from_the_learned_potentials": {"cell_angstrom": [10.5, 10.5, 30.0], "elements": "O O Si Si Si O O O Si O O Si O O Si O Si O Si Si O O O O O Si O Si O O O O Si O Si Si O O Si O O O O Si O O O O O O Si O O Si O O O O O O Si O Si O Si Si O O O Si Si O O O O O O O Hf O O Hf O Hf O Hf Hf O Hf O Hf Hf O O Hf O O O Hf O O O O O O Hf O O Hf O O Hf O O Hf O Hf O Hf O Hf Hf Hf O Hf O Hf O O O Hf O O O O O O O O O Hf O O Hf Ce O Lu O Lu O O O O O O O Ce Ce Ce Ce O O O O O Ce O", "tags": "11100011100110011011101000011110000000100010011110101111001111101011100022111121112122111221121122212221122111211111211112212211121212112211111211111111111111111111111", "positions_angstrom": [[6.201, 1.517, 10.875], [9.651, 0.463, 11.073], [0.376, 6.417, 11.275], [5.177, 0.056, 7.087], [10.236, 8.836, 7.473], [8.065, 0.122, 8.786], [4.805, 7.414, 14.595], [2.058, 9.5, 10.135], [5.752, 2.728, 11.883], [1.141, 4.42, 7.867], [4.697, 5.555, 5.906], [1.764, 5.465, 13.735], [0.333, 1.99, 13.11], [2.021, 5.082, 5.502], [1.091, 3.98, 6.3], [2.096, 2.911, 18.697], [8.318, 5.82, 15.541], [6.965, 6.523, 7.05], [9.039, 9.964, 9.94], [4.703, 4.022, 9.447], [1.105, 6.12, 9.826], [5.476, 10.496, 8.65], [9.275, 6.416, 11.25], [4.266, 1.364, 6.688], [8.49, 2.088, 7.057], [3.159, 6.142, 6.032], [2.283, 10.496, 5.716], [5.118, 1.112, 9.748], [1.389, 1.571, 10.678], [3.787, 0.67, 10.507], [9.925, 0.312, 15.465], [9.384, 10.019, 6.677], [2.674, 8.983, 6.23], [4.204, 9.258, 6.808], [2.622, 1.268, 6.7], [8.585, 3.684, 6.714], [8.774, 4.814, 7.894], [2.877, 6.382, 7.619], [2.33, 0.575, 9.816], [6.706, 0.15, 6.481], [2.934, 7.616, 5.348], [1.292, 8.655, 7.062], [1.403, 10.245, 12.554], [8.154, 0.487, 7.208], [1.854, 2.555, 6.122], [8.236, 8.902, 10.846], [3.236, 4.689, 9.541], [8.217, 4.517, 14.481], [5.416, 4.08, 10.94], [9.471, 7.399, 7.28], [2.246, 3.396, 17.126], [7.084, 4.106, 6.123], [7.793, 6.885, 9.311], [0.473, 0.963, 11.892], [6.992, 2.914, 12.903], [3.301, 8.396, 12.426], [10.009, 3.853, 5.867], [5.543, 4.683, 8.27], [3.537, 0.484, 14.997], [0.809, 7.894, 11.716], [7.994, 7.303, 10.837], [9.78, 5.637, 16.117], [1.992, 8.969, 11.677], [2.164, 1.002, 8.26], [6.74, 3.814, 14.245], [2.068, 5.464, 8.683], [1.523, 4.077, 14.554], [4.669, 2.479, 9.014], [4.42, 2.411, 12.729], [8.352, 6.4, 7.912], [6.032, 5.204, 6.796], [10.206, 9.215, 9.054], [9.364, 3.375, 23.007], [1.858, 10.236, 22.388], [10.318, 1.794, 21.327], [9.838, 8.681, 17.342], [7.532, 6.667, 19.531], [6.312, 2.93, 15.541], [3.301, 8.636, 22.837], [5.065, 9.584, 20.119], [7.684, 4.412, 21.107], [3.495, 8.982, 18.972], [9.942, 8.719, 24.652], [5.961, 3.679, 21.939], [1.889, 1.641, 24.313], [3.07, 1.599, 22.65], [8.713, 8.285, 19.062], [5.004, 5.707, 21.794], [5.788, 3.977, 17.307], [4.118, 3.418, 22.803], [8.675, 1.456, 22.802], [0.528, 0.004, 20.709], [10.31, 8.573, 20.458], [6.799, 4.792, 23.548], [6.085, 0.159, 21.615], [3.172, 5.273, 12.945], [9.755, 7.069, 22.766], [7.201, 7.782, 24.578], [5.926, 6.656, 23.626], [2.337, 1.709, 20.75], [9.869, 10.211, 22.512], [1.493, 3.591, 22.514], [1.97, 8.687, 24.467], [2.077, 7.244, 18.689], [9.74, 0.4, 19.022], [0.615, 6.962, 24.227], [1.712, 6.851, 22.528], [4.937, 1.834, 21.03], [6.045, 7.58, 20.645], [2.328, 5.154, 20.509], [1.881, 5.066, 24.536], [3.962, 2.052, 19.295], [9.807, 3.258, 19.243], [10.024, 6.547, 18.881], [8.126, 1.798, 18.718], [5.809, 1.988, 18.228], [8.708, 5.279, 22.768], [1.387, 2.281, 16.279], [0.87, 3.348, 20.504], [7.057, 5.521, 16.547], [1.012, 6.94, 20.503], [3.012, 5.212, 22.828], [0.501, 3.424, 24.208], [7.531, 9.04, 20.682], [8.371, 8.579, 23.173], [9.884, 1.459, 24.495], [5.898, 7.367, 16.373], [10.223, 5.172, 21.042], [7.857, 7.307, 15.074], [7.368, 10.372, 23.171], [3.457, 5.656, 18.763], [9.905, 5.25, 24.548], [4.348, 8.634, 17.009], [5.385, 8.427, 22.39], [7.409, 6.921, 22.19], [2.752, 8.28, 20.902], [3.93, 6.802, 23.888], [4.296, 0.06, 23.075], [7.576, 1.243, 20.592], [4.62, 4.028, 19.158], [8.736, 4.988, 19.481], [6.777, 2.186, 22.881], [1.682, 10.002, 19.099], [0.676, 10.309, 24.101], [5.452, 0.458, 16.615], [7.567, 0.42, 17.306], [0.771, 6.925, 16.894], [7.224, 8.3, 17.583], [8.318, 9.368, 15.927], [5.684, 4.951, 13.917], [6.701, 6.979, 11.708], [0.695, 5.423, 12.497], [3.755, 0.437, 18.132], [6.245, 9.545, 15.354], [1.749, 6.761, 14.723], [1.693, 8.922, 16.322], [9.901, 2.701, 15.083], [3.131, 8.757, 14.854], [4.882, 6.453, 12.625], [2.905, 2.322, 14.186], [9.179, 2.494, 16.827], [7.448, 3.802, 18.455], [4.711, 5.747, 17.109], [4.631, 7.162, 19.284], [3.778, 3.089, 16.621], [0.602, 0.144, 17.251], [1.99, 4.996, 17.298]]}, "structure_after_r2SCAN": {"cell_angstrom": [10.5, 10.5, 30.0], "elements": "O O Si Si Si O O O Si O O Si O O Si O Si O Si Si O O O O O Si O Si O O O O Si O Si Si O O Si O O O O Si O O O O O O Si O O Si O O O O O O Si O Si O Si Si O O O Si Si O O O O O O O Hf O O Hf O Hf O Hf Hf O Hf O Hf Hf O O Hf O O O Hf O O O O O O Hf O O Hf O O Hf O O Hf O Hf O Hf O Hf Hf Hf O Hf O Hf O O O Hf O O O O O O O O O Hf O O Hf Ce O Lu O Lu O O O O O O O Ce Ce Ce Ce O O O O O Ce O", "tags": "11100011100110011011101000011110000000100010011110101111001111101011100022111121112122111221121122212221122111211111211112212211121212112211111211111111111111111111111", "positions_angstrom": [[6.241, 1.537, 10.823], [9.678, 0.47, 11.078], [0.31, 6.455, 11.2], [5.177, 0.056, 7.087], [10.236, 8.836, 7.473], [8.065, 0.122, 8.786], [4.756, 7.522, 14.417], [2.081, 9.469, 10.049], [5.814, 2.751, 11.835], [1.141, 4.42, 7.867], [4.697, 5.555, 5.906], [1.707, 5.54, 13.75], [0.499, 2.043, 13.052], [2.021, 5.082, 5.502], [1.091, 3.98, 6.3], [2.061, 3.05, 18.507], [8.29, 5.985, 15.388], [6.965, 6.523, 7.05], [9.045, 9.964, 9.949], [4.697, 4.027, 9.443], [1.073, 6.162, 9.766], [5.476, 10.496, 8.65], [9.208, 6.362, 11.251], [4.266, 1.364, 6.688], [8.49, 2.088, 7.057], [3.159, 6.142, 6.032], [2.283, 10.496, 5.716], [5.117, 1.114, 9.747], [1.42, 1.553, 10.637], [3.81, 0.623, 10.514], [9.826, 0.504, 15.222], [9.384, 10.019, 6.677], [2.674, 8.983, 6.23], [4.204, 9.258, 6.808], [2.622, 1.268, 6.7], [8.585, 3.684, 6.714], [8.774, 4.814, 7.894], [2.877, 6.382, 7.619], [2.36, 0.55, 9.799], [6.706, 0.15, 6.481], [2.934, 7.616, 5.348], [1.292, 8.655, 7.062], [1.424, 10.206, 12.489], [8.154, 0.487, 7.208], [1.854, 2.555, 6.122], [8.243, 8.898, 10.855], [3.241, 4.728, 9.569], [8.242, 4.645, 14.354], [5.458, 4.097, 10.9], [9.471, 7.399, 7.28], [2.175, 3.562, 16.956], [7.084, 4.106, 6.123], [7.797, 6.914, 9.295], [0.528, 0.97, 11.872], [7.074, 2.966, 12.828], [3.178, 8.236, 12.28], [10.009, 3.853, 5.867], [5.543, 4.683, 8.27], [3.498, 0.702, 14.804], [0.625, 7.98, 11.572], [7.952, 7.301, 10.837], [9.72, 5.81, 16.024], [1.911, 8.925, 11.573], [2.164, 1.002, 8.26], [6.785, 3.91, 14.135], [2.068, 5.464, 8.683], [1.26, 4.213, 14.57], [4.612, 2.48, 9.031], [4.496, 2.43, 12.684], [8.352, 6.4, 7.912], [6.032, 5.204, 6.796], [10.206, 9.215, 9.054], [9.34, 3.587, 22.843], [1.834, 10.448, 22.224], [10.309, 1.99, 21.166], [9.764, 8.881, 17.149], [7.489, 6.865, 19.366], [6.335, 3.042, 15.425], [3.276, 8.848, 22.673], [5.011, 9.788, 19.947], [7.646, 4.616, 20.932], [3.445, 9.174, 18.819], [9.918, 8.932, 24.488], [5.952, 3.873, 21.814], [1.864, 1.853, 24.149], [3.045, 1.812, 22.486], [8.66, 8.487, 18.915], [4.989, 5.945, 21.6], [5.751, 4.167, 17.152], [4.093, 3.63, 22.639], [8.651, 1.669, 22.638], [0.5, 0.196, 20.568], [10.273, 8.766, 20.296], [6.775, 5.004, 23.383], [6.041, 0.337, 21.47], [3.174, 5.06, 13.205], [9.73, 7.282, 22.602], [7.177, 7.995, 24.414], [5.902, 6.868, 23.462], [2.316, 1.912, 20.583], [9.845, 10.423, 22.348], [1.469, 3.804, 22.349], [1.945, 8.9, 24.303], [2.037, 7.444, 18.518], [9.653, 0.543, 18.902], [0.591, 7.174, 24.063], [1.688, 7.063, 22.364], [4.907, 2.026, 20.88], [5.991, 7.748, 20.489], [2.298, 5.356, 20.332], [1.857, 5.279, 24.372], [3.928, 2.211, 19.158], [9.756, 3.44, 19.124], [9.986, 6.752, 18.715], [8.091, 1.986, 18.571], [5.776, 2.182, 18.054], [8.684, 5.491, 22.604], [1.382, 2.372, 16.117], [0.838, 3.552, 20.352], [6.993, 5.691, 16.339], [0.965, 7.135, 20.353], [2.988, 5.424, 22.664], [0.476, 3.636, 24.043], [7.478, 9.24, 20.498], [8.347, 8.791, 23.009], [9.86, 1.671, 24.331], [5.842, 7.536, 16.226], [10.192, 5.382, 20.874], [7.859, 7.458, 14.87], [7.344, 10.585, 23.007], [3.406, 5.853, 18.594], [9.881, 5.462, 24.384], [4.255, 8.789, 16.793], [5.361, 8.639, 22.226], [7.384, 7.138, 22.026], [2.705, 8.503, 20.727], [3.906, 7.015, 23.724], [4.272, 0.272, 22.911], [7.529, 1.461, 20.434], [4.547, 4.19, 18.934], [8.699, 5.186, 19.317], [6.762, 2.4, 22.746], [1.626, 10.217, 18.912], [0.652, 10.521, 23.937], [5.454, 0.645, 16.469], [7.558, 0.601, 17.103], [0.699, 7.121, 16.773], [7.161, 8.489, 17.396], [8.263, 9.52, 15.697], [5.729, 5.027, 13.772], [6.612, 6.995, 11.643], [0.802, 5.516, 12.391], [3.744, 0.612, 17.96], [6.168, 9.681, 15.172], [1.704, 6.9, 14.623], [1.63, 9.131, 16.129], [9.864, 2.797, 14.952], [3.088, 8.937, 14.736], [4.774, 6.45, 12.558], [2.934, 2.597, 14.124], [9.318, 2.536, 16.787], [7.435, 4.003, 18.243], [4.664, 5.928, 16.941], [4.592, 7.364, 19.092], [3.696, 3.314, 16.34], [0.479, 0.346, 17.126], [1.921, 5.158, 17.154]]}, "run_times": ["melt and quench of 2 cells with the learned potential PET-MAD, 64 runs (167 atoms): 2,022 to 11,481 s each on 4 vCPUs (AMD EPYC, Intel Xeon).", "r²SCAN relaxation, 128 runs (167 atoms): 419 to 11,751 s each on 16 vCPUs (AMD EPYC, Intel Xeon).", "HSE06 single point, 4 runs (167 atoms): 603 to 1,278 s each on 16 vCPUs (AMD EPYC, Intel Xeon)."]}